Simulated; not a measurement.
{"reaction": "Ag(NEtMe) → Ag(NHMe) + C2H4", "what": "Loss of an alkene from NEtMe in (ethylmethylamido)silver, in the gas", "ligands": {"NEtMe": "ethylmethylamido", "NHMe": "methylamido"}, "about": "Each species is calculated as one uncharged molecule in vacuum, in its lowest form found, whatever its form in a real solid, liquid or vapour. Molecules are chosen to fill series, and some have never been made.", "series": ["Loss of an alkene from NEtMe in M(NEtMe), in the gas", "Loss of an alkene from X in AgX, in the gas"], "method": {"program": "The DFT code, in Gaussian basis sets, with all electrons and scalar relativity (X2C).", "structures": "Shapes, conformers and spins were searched with the learned potential OrbMol-v2. The lowest few of each spin were then relaxed in PBE0-D3(BJ), which also gave the harmonic vibrations. That used x2c-TZVPPall on C and H, and the energies' basis on other atoms.", "energies": "Single points on those structures, each with a search for lower electronic states, in x2c-TZVPPall (quadruple zeta from K on) with added diffuse functions, and with no counterpoise correction. Open shells are unrestricted, and so is a singlet where that lowers it. Each species has the spin that is lowest in ωB97M-V, which is the main method. ωB97M(2) is a double hybrid. Its second-order term can fail badly for a partly filled d shell, above all in the first row.", "CCSD(T)": "On restricted Hartree–Fock orbitals, in x2c-TZVPPall, plus MP2's change on going to x2c-QZVPPall with added diffuse functions. Hf to Hg instead have cc-pwCVTZ-PP and cc-pwCVQZ-PP, with core potentials. The valence is correlated, with any shells just under it, and the rest is frozen. It isn't extrapolated to a complete basis.", "thermal_terms": "An ideal gas at 1 bar, of rigid rotors with PBE0-D3(BJ)'s unscaled harmonic vibrations. The entropy of modes under about 100 cm⁻¹ is damped by Grimme's formula. Only one conformer counts, so entropies and free energies of floppy molecules are rough. All the methods share these terms, and the spin–orbit shift.", "charges_and_bond_orders": "Intrinsic charges and spin populations come from the DFT code's own form of intrinsic atomic orbitals, and bond orders are Wiberg–Mayer indices in similar orbitals.", "spin_orbit_coupling": "Its shift is that of self-consistent two-component PBE0, in a triple-zeta basis with spin–orbit core potentials on heavy atoms. A light degenerate radical has its first-order lowering instead, and a free F, Cl or Br atom has its hydride's shift plus that lowering (an atom's from the DFT code's built-in PBE atom)."}, "check_against_measurements": "This kind of step is unchecked, as the check had no such case. On 16 measured enthalpies of reductive elimination (of H2, CH4, SiH4 or a halogen, mostly from groups 13 and 14), ωB97M-V is off by a mean of 11 kJ/mol (3.7%), and passes the marks that were set beforehand.", "check_of_the_search": "Of 139 random reactions that were searched again, with 2.5 times the effort and other random starts, 0 of 263 species and 2 of 32 saddles came out over 4 kJ/mol lower. The largest fall in a barrier was 41 kJ/mol (13%). The reaction enthalpies moved by a mean of 0.1 kJ/mol (0.04%). That leaves out 1 whose repeat hadn't ended.", "doubts": ["Some of these results are doubtful; see the notes after them."], "products_less_reactants": {"enthalpy_at_298_K_kJ_per_mol": {"ωB97M-V": 83.0, "PBE0-D3(BJ)": 98.1, "r²SCAN-D4": 92.8, "ωB97M(2)": 86.9, "CCSD(T)": 82.8}, "agreement": "The 5 values agree on its sign. They span 15 kJ/mol, or 18% of ωB97M-V's.", "its_parts_kJ_per_mol": {"ωB97M-V electronic energy": 91.6, "spin–orbit shift": 0.1, "PBE0-D3(BJ) zero-point energy": -12.4, "heating to 298 K": 3.7}, "PBE0-D3(BJ)_entropy_at_298_K_J_per_mol_K": 162, "ωB97M-V_Gibbs_energy_at_1_bar_kJ_per_mol": {"298 K": 35, "500 K": 1, "700 K": -31}, "D3(BJ)_dispersion's_part_of_PBE0's_value_kJ_per_mol": 10.5}, "barrier": {"path": "One step, in the reactant's spin, in which a hydrogen moves from the alkyl group's second carbon to the ligand's donor atom, whose bond to that group breaks. No other mechanism was searched, and one may be faster.", "search": "It's the lowest found in 16 tries with the learned potential OrbMol-v2, refined in PBE0-D3(BJ). Only the potential's own saddle, which lies close by, was followed downhill to both sides.", "check_against_measurements": "This kind of step is unchecked, as the check had no such case. A check on 9 measured activation energies (of β-hydride elimination from alkyls of B, Al and Ga, and of the decay of SiH4, Si2H6 and GeH4) missed its marks, as only 5 gave a saddle in PBE0. With ωB97M-V added for such saddles, 9 of the same cases give one, and ωB97M-V is off by a mean of 10 kJ/mol (6.3%), and most on Si2H6, whose saddle lies under its products. Its changes between like molecules are 83% off, and too few are clear for a verdict.", "from_the_separate_reactants_to_the_saddle_without_tunnelling": {"enthalpy_at_298_K_kJ_per_mol": {"ωB97M-V": 220.8, "PBE0-D3(BJ)": 194.3, "r²SCAN-D4": 184.8, "ωB97M(2)": 216.7, "CCSD(T)": 203.2}, "agreement": "The 5 values agree on its sign. They span 36 kJ/mol, or 16% of ωB97M-V's.", "its_parts_kJ_per_mol": {"ωB97M-V electronic energy": 234.8, "spin–orbit shift": 0.1, "PBE0-D3(BJ) zero-point energy": -13.6, "heating to 298 K": -0.5}, "PBE0-D3(BJ)_entropy_at_298_K_J_per_mol_K": -3, "ωB97M-V_Gibbs_energy_at_1_bar_kJ_per_mol": {"298 K": 222, "500 K": 222, "700 K": 223}, "D3(BJ)_dispersion's_part_of_PBE0's_value_kJ_per_mol": -0.8}, "saddle_in_PBE0-D3(BJ)": {"imaginary_wavenumber_cm⁻¹": 1904, "breaking": [{"bond": "C–H", "length_Å": 1.494, "order": 0.39}, {"bond": "N–C", "length_Å": 1.52, "order": 0.94}], "forming": [{"bond": "N–H", "length_Å": 1.252, "order": 0.48}], "moving_hydrogen's_intrinsic_charge_e": 0.25, "centre's_intrinsic_charge_e": 0.27, "atoms_Å": "Ag 0.000 0.000 0.000; C -0.243 -4.145 -0.234; C -0.501 -2.907 -1.028; N 0.563 -2.060 -0.350; C 1.820 -2.141 -1.112; H 0.294 -4.958 -0.712; H 0.592 -3.072 0.386; H -1.016 -4.465 0.458; H -1.480 -2.456 -0.864; H -0.322 -2.974 -2.104; H 2.618 -1.645 -0.560; H 1.730 -1.673 -2.094; H 2.098 -3.191 -1.258"}}, "rates": {"method": "Transition-state theory for this one path, with no tunnelling or recrossing. It's capped where the step or its reverse would outrun the collisions of hard spheres 5 Å across. It's the forward rate alone, in the high-pressure limit, so a small molecule at a reactor's pressure can be far slower, and a surface far faster. The rates aren't checked against measurements, and an error of 10 kJ/mol changes one 8-fold at 300 °C. The methods share their entropies, whose error can be tenfold too, and isn't in the spread.", "200 °C": {"log10_of_the_rate_per_s": {"ωB97M-V": -11.5, "PBE0-D3(BJ)": -8.6, "r²SCAN-D4": -7.5, "ωB97M(2)": -11.1, "CCSD(T)": -9.6}, "spread_across_methods_in_powers_of_ten": 4.0, "in_ωB97M-V": {"set_by": "the saddle", "ΔH_kJ_per_mol": 221, "log10_of_the_prefactor_of_exp(−ΔH/RT)_per_s": 12.9}}, "300 °C": {"log10_of_the_rate_per_s": {"ωB97M-V": -7.2, "PBE0-D3(BJ)": -4.8, "r²SCAN-D4": -3.9, "ωB97M(2)": -6.8, "CCSD(T)": -5.6}, "spread_across_methods_in_powers_of_ten": 3.3, "in_ωB97M-V": {"set_by": "the saddle", "ΔH_kJ_per_mol": 221, "log10_of_the_prefactor_of_exp(−ΔH/RT)_per_s": 12.9}}, "400 °C": {"log10_of_the_rate_per_s": {"ωB97M-V": -4.1, "PBE0-D3(BJ)": -2.1, "r²SCAN-D4": -1.3, "ωB97M(2)": -3.8, "CCSD(T)": -2.8}, "spread_across_methods_in_powers_of_ten": 2.8, "in_ωB97M-V": {"set_by": "the saddle", "ΔH_kJ_per_mol": 221, "log10_of_the_prefactor_of_exp(−ΔH/RT)_per_s": 13.0}}}, "species": [{"species": "Ag(NEtMe)", "name": "(ethylmethylamido)silver", "formula": "C3H8AgN", "spin": "singlet", "spins_tried": ["singlet", "triplet"], "starts_relaxed": {"by the learned potential": 30, "by DFT, until clearly higher": 4}, "in_PBE0-D3(BJ)": {"bonds_to_the_centre": [{"ligand": "NEtMe", "count": 1, "distances_Å": {"Ag–N": 2.069}, "bond_order": 0.76, "relaxed_force_constant_N_per_m": 163, "ligand's_intrinsic_charge_e": -0.44}], "centre's_charge_e": {"intrinsic": 0.43, "Bader": 0.39}, "dipole_moment_D": 2.58, "highest_filled_level_eV": -5.12, "orbital_gap_eV": 2.81, "zero_point_energy_kJ_per_mol": 284.8, "entropy_at_298_K_J_per_mol_K": 358, "strongest_harmonic_infrared_bands_[cm⁻¹,km/mol]": [[2907, 126], [2927, 119], [2938, 104], [2967, 66], [3095, 67]], "atoms_Å": "Ag 0.000 0.000 0.000; C -2.791 -1.578 -0.227; C -2.467 -0.770 -1.463; N -1.653 0.383 -1.184; C -1.372 1.111 -2.397; H -1.885 -2.032 0.192; H -3.235 -0.942 0.541; H -3.489 -2.386 -0.455; H -3.415 -0.405 -1.897; H -2.031 -1.432 -2.234; H -0.766 1.994 -2.188; H -2.317 1.461 -2.842; H -0.859 0.523 -3.178"}}, {"species": "Ag(NHMe)", "name": "(methylamido)silver", "formula": "CH4AgN", "spin": "singlet", "spins_tried": ["singlet", "triplet"], "starts_relaxed": {"by the learned potential": 30, "by DFT, until clearly higher": 10}, "in_PBE0-D3(BJ)": {"bonds_to_the_centre": [{"ligand": "NHMe", "count": 1, "distances_Å": {"Ag–N": 2.054}, "bond_order": 0.83, "relaxed_force_constant_N_per_m": 174, "ligand's_intrinsic_charge_e": -0.43}], "centre's_charge_e": {"intrinsic": 0.43, "Bader": 0.38}, "dipole_moment_D": 2.8, "highest_filled_level_eV": -5.51, "orbital_gap_eV": 3.2, "zero_point_energy_kJ_per_mol": 138.2, "entropy_at_298_K_J_per_mol_K": 301, "strongest_harmonic_infrared_bands_[cm⁻¹,km/mol]": [[660, 54], [1080, 34], [2968, 121], [3002, 30], [3088, 30]], "atoms_Å": "Ag 0.000 0.000 0.000; C -0.481 1.599 -2.491; N -1.087 1.245 -1.220; H -0.260 0.768 -3.175; H 0.454 2.137 -2.322; H -1.147 2.287 -3.034; H -1.953 0.749 -1.411"}}, {"species": "C2H4", "name": "ethylene", "formula": "C2H4", "smiles": "C=C", "spin": "singlet"}], "notes_on_the_results": {"doubts": ["The DFT code warned of the saddle in ωB97M-V (changed spin), so that method's value is less sure.", "The DFT code warned of the saddle in ωB97M(2) (changed spin), so that method's value is less sure.", "The DFT code warned of the saddle in r²SCAN-D4 (changed spin), so that method's value is less sure."]}, "run_times": ["search over shapes, conformers and spins, with the learned potential OrbMol-v2, 3 runs (6 to 13 atoms): 14 to 34 s each on 4 vCPUs (AMD EPYC).", "PBE0-D3(BJ) relaxations and vibrations, in the DFT code, 3 runs (6 to 13 atoms): 10 to 489 s each on 4 vCPUs (AMD EPYC).", "single points in four functionals, with PBE0's charges and bond orders, in the DFT code, 4 runs (6 to 13 atoms): 17 to 397 s each on 4 vCPUs (AMD EPYC).", "PBE0 single points without and with spin–orbit coupling, in the DFT code, 4 runs (6 to 13 atoms): 3 to 153 s each on 4 vCPUs (AMD EPYC).", "CCSD(T) in a triple-zeta basis, and MP2 in a quadruple-zeta one, in the DFT code, 2 runs (13 atoms): 91 to 96 s each on 16 vCPUs (AMD EPYC, Intel Xeon).", "CCSD(T) in a triple-zeta basis, and MP2 in a quadruple-zeta one, in the DFT code (7 atoms): 27 s on 8 vCPUs (AMD EPYC).", "CCSD(T) in a triple-zeta basis, and MP2 in a quadruple-zeta one, in the DFT code (6 atoms): 5 s on 4 vCPUs (AMD EPYC).", "search for the saddle point, with the learned potential OrbMol-v2 (13 atoms): 116 s on 4 vCPUs (AMD EPYC).", "PBE0-D3(BJ) saddle search and vibrations, in the DFT code (13 atoms): 241 s on 4 vCPUs (AMD EPYC)."]}